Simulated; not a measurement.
{"formula": "NbFe3", "space_group": "R-3m", "property": "magnetic ground state among collinear orders", "method": {"name": "r²SCAN", "program": "dft", "known_error": "On metals of V to Ni other than oxides and halides in our tests, it told rightly whether a magnet has a net moment or is an antiferromagnet in 82 of 96, made strong magnets' net moments 14% too large on average, and gave moments to 13 of 22 that have no magnetic order. Its competing phases and elements may have used any of our builds. Put on one zero, their energies agreed within 0.13 meV per atom in nine of ten, but about one magnetic run in fifty ended in another state."}, "notes": ["The moments are spins alone, and a site's is that within a sphere whose radius is about 0.4 of its atom's shortest bond.", "A label such as Nb1 counts that element's sites, in the structure's order.", "Moments that are too large can reverse the polarisation's sign, as they do in iron.", "r²SCAN puts the magnetic metals Cr, Fe and Co too low in energy beside many of their compounds, so one that has been made can seem unstable, most of all where that element is among its competing phases.", "In our tests r²SCAN made most magnetic metals' net moments too large, a few by over half. A weak moment can be several times too large, and even a large one may not be real."], "caution": "Some of these results are doubtful; see the notes after them.", "structure": {"cell": {"a": 4.827, "c": 23.726}, "sites": [["Nb", "3a", 0, 0, 0], ["Nb", "6c", 0, 0, 0.1414], ["Fe", "3b", 0, 0, 0.5], ["Fe", "6c", 0, 0, 0.3327], ["Fe", "18h", 0.1654, 0.8346, 0.2485]], "relaxed_in": "r²SCAN", "starting_structure": "a calculated one from the Alexandria database"}, "values": {"magnetic_order": "ferrimagnetic", "kind_of_order_is_decided_in_this_method": true, "net_moment_μB_per_formula_unit": 6.1, "magnetisation_T": 1.34, "site_moments_μB": {"Nb1": -0.75, "Nb2": -0.59, "Fe1": 2.42, "Fe2": 2.58, "Fe3": 2.42}, "spin_polarisation_at_fermi_level_percent": -7, "list_of_orders": [{"order": "parallel spins on Fe1, Fe2 and Fe3 with Nb1 and Nb2 opposed", "energy_meV_per_magnetic_atom": 0}, {"order": "spins opposed in none of the Fe1–Fe3 pairs at 2.40 Å, none of the Fe2–Fe3 pairs at 2.43 Å, all at 2.47 Å and all of the Fe1–Fe2 pairs at 3.97 Å", "energy_meV_per_magnetic_atom": 75}, {"order": "spins opposed in half of the Fe1–Fe3 pairs at 2.40 Å, half of the Fe2–Fe3 pairs at 2.43 Å, half at 2.47 Å and none of the Fe1–Fe2 pairs at 3.97 Å", "energy_meV_per_magnetic_atom": 78}]}, "ground_state": {"method": "r²SCAN", "program": "dft", "energy_above_hull_meV_per_atom": 91}, "notes_on_the_results": {"notes": ["By their coarse meshes of k-points, the list's energies can be several meV off.", "The polarisation is averaged over about 0.1 eV, and is negative since it favours the minority spin.", "Another structure of this formula, one from the Materials Project in space group Fm-3m, lies 38 meV per atom below the crystal.", "This is the lowest state found from 15 collinear starts. The list's distances and energies, per Fe, are from rougher runs with fewer k-points, on the structure relaxed from parallel spins. With the two compared states relaxed and with the full k-points, the best other state whose large spins aren't parallel (spins opposed in half of the Fe1–Fe3 pairs at 2.40 Å, half of Fe2–Fe3 at 2.43 Å, half at 2.47 Å and none of Fe1–Fe2 at 3.97 Å) lies 66 meV per Fe higher. The list leaves out further states, from +86 up."]}}